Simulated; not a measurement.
{"formula": "Rb3Ba2PaO6", "space_group": "C2/m", "property": "electric field gradients and quadrupole couplings", "method": {"name": "r²SCAN", "program": "dft", "known_error": "In our tests on 74 crystals, 83 quadrupole couplings of various elements lay typically 10% from the measured ones, and within 25% four times in five, though small ones can be far off."}, "notes": ["The gradients are for atoms at rest. Vzz is the tensor's principal value of largest size. A coupling is the size of eQVzz/h, for the isotope's tabulated quadrupole moment Q (Stone, IAEA, INDC(NDS)-0833, 2021). A site's number counts its element's sites in the structure's order. The gradients are calculated with harder PAW data than usual, which can change the gradients at elements other than Pa by about a tenth.", "Spin–orbit coupling is left out, which can move the gradients at and beside Pa. In our tests it moved some heavy elements' by next to nothing, and Bi's in Bi₂Se₃ by over half.", "The remaining notes are on the crystal's structure and ground state.", "Few compounds of Pa have been made, so a missing competing phase is likelier than usual.", "Where empty 5f levels set the gap, that in r²SCAN can be far narrower than a hybrid functional's, and we haven't tested it against measurement.", "With spin–orbit coupling a gap in r²SCAN is usually too narrow, so it needn't be nearer the real one than the gap without."], "values": {"sites": {"Rb1": {"Vzz_1e21_V_per_m2": -12.1, "asymmetry": 0.32, "isotope": "87Rb", "quadrupole_coupling_size_MHz": 39.2, "highest_NQR_line_MHz": 19.9}, "Rb2": {"Vzz_1e21_V_per_m2": -8.36, "asymmetry": 0.23, "isotope": "87Rb", "quadrupole_coupling_size_MHz": 27.0, "highest_NQR_line_MHz": 13.6}, "Ba": {"Vzz_1e21_V_per_m2": 18.5, "asymmetry": 0.02, "isotope": "137Ba", "quadrupole_coupling_size_MHz": 106, "highest_NQR_line_MHz": 52.9}, "Pa": {"Vzz_1e21_V_per_m2": 21.2, "asymmetry": 0.01, "Vzz_axis": "at 56° to its shortest bond (to O)"}, "O1": {"Vzz_1e21_V_per_m2": 0.57, "asymmetry": 0.6, "isotope": "17O", "quadrupole_coupling_size_MHz": 0.35, "highest_NQR_line_MHz": 0.099}, "O2": {"Vzz_1e21_V_per_m2": 0.65, "asymmetry": 0.48, "isotope": "17O", "quadrupole_coupling_size_MHz": 0.4, "highest_NQR_line_MHz": 0.115}}}, "structure": {"cell": {"a": 6.651, "b": 11.513, "c": 6.859, "beta": 108.94}, "sites": [["Rb", "2a", 0, 0, 0], ["Rb", "4g", 0, 0.3352, 0], ["Ba", "4h", 0, 0.1668, 0.5], ["Pa", "2d", 0, 0.5, 0.5], ["O", "4i", 0.2839, 0, 0.6871], ["O", "8j", 0.2018, 0.3608, 0.6875]], "relaxed_in": "r²SCAN", "starting_structure": "a calculated one from the Alexandria database"}, "ground_state": {"method": "r²SCAN", "program": "dft", "energy_above_hull_meV_per_atom": 0, "magnetic_order": "none"}, "run_times": {"this_property": ["r²SCAN single point with electric field gradients (12 atoms, 180 k-points, 800 eV cutoff): 56 s on 4 vCPUs (Intel Xeon)."]}}